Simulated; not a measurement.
{"formula": "Li5RuO5", "space_group": "C2/m", "property": "effective masses", "method": {"name": "r²SCAN without spin–orbit coupling or phonons, as the bare bands' conductivity masses, averaged over each edge's carriers at 300 K", "program": "The DFT code and BoltzTraP2 26.3.1"}, "notes": ["A carrier's mass is the harmonic mean over directions.", "The distance to the next band is the least at one k-point, among the states within 0.1 eV of the edge.", "The masses are averaged over magnetic domains.", "The moments are held in their order, which a real crystal may have lost at 300 K. Another order, even of nearly the same energy, can halve or double a heavy mass.", "The remaining notes are on the crystal's structure and ground state.", "r²SCAN can choose the wrong magnetic order, or give one to a crystal that really has none."], "caution": "Some of these results are doubtful; see the notes after them.", "structure": {"cell": {"a": 9.583, "b": 3.873, "c": 5.748, "beta": 108.5}, "sites": [["Li", "2a", 0, 0, 0], ["Li", "4i", 0.2907, 0, 0.1579], ["Li", "4i", 0.3083, 0, 0.6385], ["Ru", "2c", 0, 0, 0.5], ["O", "2d", 0, 0.5, 0.5], ["O", "4i", 0.1456, 0, 0.3263], ["O", "4i", 0.1549, 0, 0.8182]], "relaxed_in": "r²SCAN", "starting_structure": "a calculated one from the Alexandria database"}, "values": {"electron_mass_mₑ": 3.4, "electron_masses_by_direction_mₑ": {"along b": 1.3, "at 2° from a": 8.6, "at 2° from the normal to the ab plane": 49}, "electron_density_of_states_mass_mₑ": 8.9, "effective_density_of_conduction_states_at_300_K_per_cm3": 6.6e+20, "distance_to_the_next_conduction_band_of_its_spin_eV": 0.01, "hole_mass_mₑ": 5.3, "hole_masses_by_direction_mₑ": {"at 6° from c": 4.1, "at 6° from the normal to the bc plane": 4.8, "along b": 8.9}, "hole_density_of_states_mass_mₑ": 6.5, "effective_density_of_valence_states_at_300_K_per_cm3": 4.2e+20, "distance_to_the_next_valence_band_of_its_spin_eV": 0.02}, "ground_state": {"method": "r²SCAN", "program": "dft", "energy_above_hull_meV_per_atom": 5, "magnetic_order": "antiferromagnetic"}, "notes_on_the_results": {"notes": ["The gap of these bands, 1.43 eV, is well under HSE06's, 2.77, so their edges may be other states than the real ones, or have other shapes.", "The magnetic cell is twice as large as the crystal's primitive cell. That folds the bands, so the next band can be the same one, brought from another wavevector.", "The remaining notes are on the crystal's structure and ground state.", "Without a U, the gap in r²SCAN of a compound with moments on an open d shell can be several times too narrow.", "The ground state leaves out spin–orbit coupling, which is strong on Ru, and can change or remove the moments, and with them the order and any gap."], "on_the_method": {"known_error": "We have no test on magnets or on bands as narrow as its electrons' and holes', whose masses depend strongly on the functional, and whose real carriers often hop as small polarons."}}, "run_times": {"this_property": ["r²SCAN single point with band energies, 5 runs (22 atoms, 210 k-points, spin-polarised): from 10 s (bands at 210 k-points) to 30 s (bands at 320 k-points) on 16 vCPUs, summing to 97 s.", "BoltzTraP2, band interpolation and Boltzmann transport (22 atoms, 12 bands, 619 irreducible k-points): 17 s on 4 vCPUs (AMD EPYC).", "Together these used 27 vCPU-minutes."]}}